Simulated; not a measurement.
{"property": "formation energy and charge levels of a defect in a 2D semiconductor or insulator", "host": "monolayer SnSe (puckered)", "formula": "SnSe", "defect": "an adatom of Cl", "symbol": "Cl_ad", "series": ["Adatoms on monolayer SnSe, with what is put in changing", "Monolayers with Cl as an adatom, with the host changing"], "method": "Plane-wave PAW DFT in our DFT code, on a free-standing monolayer that repeats only in its plane, with no symmetry and no vibrations. r²SCAN+rVV10 made 79 rough relaxations in a cell of 48 sites at one k-point, from different sites, remade bonds, random moves and net spins, and from the lowest neutral shapes among 120 relaxations in the learned potential PET-MAD and in another. r²SCAN+rVV10 relaxed the lowest few at each charge in the main cell of 100 sites at Γ, and HSE06, which has no dispersion here, relaxed the lowest few of those, and each charge's shape at the next. r²SCAN+rVV10 also tried HSE06's lowest. rev-vdW-DF2 relaxed only r²SCAN+rVV10's lowest, or failing that HSE06's. Each of these three functionals has its own lattice, which is held. Forces were brought under 0.025 eV/Å. The charges from −2 to +2 were tried. The screened hybrid is a single point on HSE06's structure. It is r²SCAN with a share of exact exchange that follows the sheet's calculated screening, from 7% at short range to 100% at long range. Spin–orbit coupling is only in the values that name it, which are single points with any moment along the normal. Each listed charge's lowest state in the main cell was tested by our DFT code's search for lower electronic states. A charged cell is corrected to a lone defect by our own form of the dielectric-slab correction (after Komsa and others, Phys. Rev. X 4, 031044), with r²SCAN+rVV10's static polarisabilities and the far atoms' potentials.", "lab_check_and_known_error": "This kind missed its lab check for levels, sites and ionisation energies, and passed it for the type of doping. The levels were measured by tunnelling in Mo and W dichalcogenides on substrates, while these sheets are free, and are themselves uncertain by 0.1 to 0.35 eV. With spin–orbit shifts added, HSE06's one-electron levels missed 21 measured depths by 0.30 eV on average (14% of the gap, against a mark of 10%), mostly by being shallower, and ordered 87% of clearly different pairs rightly. Its charge transition levels missed 12 by 0.29 eV (15%), the screened hybrid's by 0.27 (14%), and both ordered only 55% rightly. HSE06 had the measured type of doping in 24 of 26 cases, and the site, shape or spin in 10 of 14, some of them measured on thicker crystals, and two hosts' ionisation energies missed by 3% on average. Before doubtful measurements were set aside those were 25 of 29, 10 of 15 and, for three hosts, 6%. No formation energy was checked against a measurement. In r²SCAN+rVV10, and mostly in Mo and W dichalcogenides, a cell about twice as large moved formation energies and levels by 0.02 eV on average (under 1% of the mean energy or gap), though a shallow carrier's can move by 0.2. In that functional VASP repeated 49 formation energies to 0.02 eV on average (0.7% of their mean size), and 99 levels to under 0.01 eV (0.3% of the gap). In 59 cases from across this kind, a search with three times the starts found an HSE06 state that was over 0.1 eV lower (4% of a typical gap) at 10 of 195 charges, by up to 0.85 eV, though at none in a Mo or W dichalcogenide.", "definitions": "A defect counts as named while its guests stay near their sites and no other atom leaves its own by most of a bond. Other defects of the same atoms, such as swaps, weren't searched in full. Charge transition levels are thermodynamic, between the lowest shapes and spins found at each charge, and include the weakly screened energy of charging a sheet in vacuum. Of the band gaps, only the screened hybrid's and G₀W₀'s have that energy too, so a level just beyond another method's edge (a negative depth) can be inside a free sheet's gap. The screened hybrid's depths can be a few tenths of an eV too large, as its gap is mostly wider than G₀W₀'s and lacks spin–orbit coupling. A substrate or a dielectric would narrow the gap, and make donors and acceptors shallower. A carrier spreads over the cell if its mean weight on the outer half of the atoms is over 60% of that on all. A charge that is only such a carrier isn't counted, and a method that doesn't hold a charge has no value for its levels. A defect that is positive at mid-gap acts as a donor, and one that is negative as an acceptor, while a neutral one may still be a deep trap. There two charges are given where a level lies within 0.1 eV, and a neutral defect's spread carrier counts as given up. The screening length is 2π times the in-plane polarisability. One-electron levels are Kohn–Sham eigenvalues above that method's valence band, aligned by the far atoms with no charge correction. They're among the ten bands on either side of the last filled one, less those that spread over the cell. Without spin or spin–orbit coupling each holds two electrons. HSE06's solid reservoirs have r²SCAN+rVV10's cells, which are scaled to its own minimum unless they hold layers, chains or molecules. In a limit that is rich in one of the host's elements, the monolayer sets the other's, and no further compound is considered. A method in which the monolayer is unstable against its elements has no such limits. Heights count from the bent sheet, and nearest atoms are in Å from the defect's middle, with z along the normal. Moments are Hirshfeld's. A small v is a vacancy.", "notes": ["Cl_ad(+1) is counted, in r²SCAN+rVV10 and the runs that start from it, with another shape. There: One Cl lies 2.14 Å beyond the sheet's outer plane of atoms, in line with a site of Se on the sheet's far side along the normal, with 1 Sn at 2.39 Å. The sheet bends by 0.3 Å across the cell.", "Cl_ad(+1) ended with another shape in rev-vdW-DF2 than it started with.", "Cl_ad(0) ended with another shape in rev-vdW-DF2 than it started with.", "Cl_ad(-1) ended with another shape in rev-vdW-DF2 than it started with.", "In r²SCAN+rVV10 the level to the charge +2 lies well inside the valence band, and isn't listed.", "At the charge -2, r²SCAN+rVV10 didn't hold a further electron at the defect."], "host_values": {"lattice_constants_Å": {"HSE06": [4.196, 4.51], "r²SCAN+rVV10": [4.168, 4.492], "rev-vdW-DF2": [4.267, 4.393]}, "bonds_in_HSE06_Å": {"Sn–Se": [2.69, 2.82]}, "band_gap_eV": {"HSE06": 1.6, "screened hybrid": 2.19, "r²SCAN+rVV10": 1.39, "rev-vdW-DF2": 1.01, "r²SCAN+rVV10 with spin–orbit coupling": 1.3, "G₀W₀ from r²SCAN, on HSE06's structure": 2.22}, "valence_band_from_the_vacuum_eV": {"HSE06": -4.77, "screened hybrid": -5.08, "r²SCAN+rVV10": -4.65, "rev-vdW-DF2": -4.53, "r²SCAN+rVV10 with spin–orbit coupling": -4.64}, "static_screening_length_in_r²SCAN+rVV10_Å": 116.7, "carriers_trapped_by_the_perfect_sheet": {"about": "In the same cells and methods, the sheet with no defect was searched for a pair of holes or of electrons that traps itself, from joined atoms and broken bonds, and in HSE06 for a single carrier, from a few distortions. A positive depth means that they are lower trapped than in the band, and a negative one that the state is metastable. No barrier to trapping was calculated, and none of this was checked against a measurement.", "states": [{"carriers": "two electrons", "structure_in_HSE06": "Of the host's atoms, these have drawn together: Se–Sn from 3.37 to 2.87 Å, Se–Sn from 3.37 to 2.95 Å and Sn–Sn from 4.20 to 3.13 Å. Of the host's atoms, these have drawn apart: Se–Sn from 2.82 to 3.43 Å (×2). The sheet bends by 0.4 Å across the cell.", "transition": "(0/-2)", "below_the_conduction_band_eV": {"HSE06": -0.22, "screened hybrid": 0.1, "r²SCAN+rVV10": -0.31}}]}, "formation_energy_eV_per_formula_unit": {"HSE06": -0.79, "r²SCAN+rVV10": -0.65, "rev-vdW-DF2": -0.69}}, "formation_energy_when_neutral_eV": {"caution": "Some of these results are doubtful; see the notes after them.", "from Cl₂ gas": {"HSE06": -0.76, "r²SCAN+rVV10": -1.1, "rev-vdW-DF2": -1.12}, "notes_on_the_results": {"caution": ["In rev-vdW-DF2 a carrier spreads over the cell, unlike in HSE06."]}}, "energy_released_as_the_free_neutral_atom_joins_the_sheet_eV": {"HSE06": 2.07, "r²SCAN+rVV10": 2.41, "rev-vdW-DF2": 2.53}, "charge_with_the_Fermi_level_at_mid_gap": {"HSE06": "-1", "screened hybrid": "-1", "r²SCAN+rVV10": "-1", "rev-vdW-DF2": "-1"}, "charges_stable_within_the_gap": {"HSE06": [1, -1], "screened hybrid": [1, -1]}, "charge_transition_levels": [{"transition": "(+1/0)", "caution": "Some of these results are doubtful; see the notes after them.", "from_the_vacuum_eV": {"HSE06": -4.29, "screened hybrid": -4.38, "r²SCAN+rVV10": -4.45, "rev-vdW-DF2": -4.62, "r²SCAN+rVV10 with spin–orbit coupling": -4.46}, "above_the_valence_band_eV": {"HSE06": 0.48, "screened hybrid": 0.71, "r²SCAN+rVV10": 0.2, "rev-vdW-DF2": -0.09, "r²SCAN+rVV10 with spin–orbit coupling": 0.19}, "below_the_conduction_band_eV": {"HSE06": 1.12, "screened hybrid": 1.48, "r²SCAN+rVV10": 1.19, "rev-vdW-DF2": 1.1, "r²SCAN+rVV10 with spin–orbit coupling": 1.11}, "notes_on_the_results": {"caution": ["In rev-vdW-DF2 a carrier spreads over the cell, unlike in HSE06. At the charge +1, r²SCAN+rVV10 has another shape or spin than HSE06, and rev-vdW-DF2 starts from that. In HSE06 the charge 0 is never the lowest (negative U)."]}}, {"transition": "(0/-1)", "caution": "Some of these results are doubtful; see the notes after them.", "from_the_vacuum_eV": {"HSE06": -4.39, "screened hybrid": -4.38, "r²SCAN+rVV10": -4.3, "rev-vdW-DF2": -4.31, "r²SCAN+rVV10 with spin–orbit coupling": -4.3}, "above_the_valence_band_eV": {"HSE06": 0.38, "screened hybrid": 0.7, "r²SCAN+rVV10": 0.36, "rev-vdW-DF2": 0.23, "r²SCAN+rVV10 with spin–orbit coupling": 0.34}, "below_the_conduction_band_eV": {"HSE06": 1.22, "screened hybrid": 1.49, "r²SCAN+rVV10": 1.03, "rev-vdW-DF2": 0.78, "r²SCAN+rVV10 with spin–orbit coupling": 0.96}, "notes_on_the_results": {"caution": ["In rev-vdW-DF2 a carrier spreads over the cell, unlike in HSE06. In HSE06 the charge 0 is never the lowest (negative U)."]}}, {"transition": "(+1/-1)", "caution": "Some of these results are doubtful; see the notes after them.", "from_the_vacuum_eV": {"HSE06": -4.34, "screened hybrid": -4.38, "r²SCAN+rVV10": -4.37, "rev-vdW-DF2": -4.46, "r²SCAN+rVV10 with spin–orbit coupling": -4.38}, "above_the_valence_band_eV": {"HSE06": 0.43, "screened hybrid": 0.7, "r²SCAN+rVV10": 0.28, "rev-vdW-DF2": 0.07, "r²SCAN+rVV10 with spin–orbit coupling": 0.26}, "below_the_conduction_band_eV": {"HSE06": 1.17, "screened hybrid": 1.49, "r²SCAN+rVV10": 1.11, "rev-vdW-DF2": 0.94, "r²SCAN+rVV10 with spin–orbit coupling": 1.04}, "notes_on_the_results": {"caution": ["At the charge +1, r²SCAN+rVV10 has another shape or spin than HSE06, and rev-vdW-DF2 starts from that."]}}], "agreement_of_the_methods": "HSE06, r²SCAN+rVV10 and rev-vdW-DF2 agree on the sign of the formation energy from the elements, and span 0.36 eV, or 32% of the largest. HSE06, screened hybrid, r²SCAN+rVV10 and rev-vdW-DF2 agree on its charge at mid-gap. From the vacuum, the 4 functionals' (+1/0) levels span 0.33 eV, or 21% of HSE06's gap. From the vacuum, the 4 functionals' (0/-1) levels span 0.09 eV, or 6% of HSE06's gap. From the vacuum, the 4 functionals' (+1/-1) levels span 0.12 eV, or 8% of HSE06's gap.", "states": [{"charge": 1, "method": "HSE06", "net_spin_μB": 0, "structure": "One Cl lies 1.86 Å beyond the sheet's outer plane of atoms, in line with a site of Se on the sheet's far side along the normal, with 1 Sn at 2.33 Å.", "Bader_charges_e": ["Cl -0.56"], "one_electron_levels_in_the_gap_eV": {"HSE06": ["1.44: empty, 50% on Sn, 45% on Se, 6% on Cl"], "r²SCAN+rVV10 with spin–orbit coupling": ["0.64 (×2): empty"]}, "charge_correction_eV": 0.41, "nearest_atoms": ["Cl 0.00 0.00 3.31", "Sn 0.00 -1.06 1.23", "Se 2.14 2.14 1.22", "Se -2.14 2.14 1.22", "Se -2.13 -2.47 1.30", "Se 2.13 -2.47 1.30"]}, {"charge": 0, "method": "HSE06", "net_spin_μB": 1, "structure": "One Cl lies 2.39 Å beyond the sheet's outer plane of atoms, in line with a site of Sn along the normal, with 1 Sn at 2.44 Å.", "largest_moments_μB": ["Sn 0.23", "Se 0.21", "Cl 0.12", "Se 0.07", "Se 0.07"], "Bader_charges_e": ["Cl -0.63"], "one_electron_levels_in_the_gap_eV": {"HSE06": ["0.15: up, filled, 58% on Se, 37% on Sn, 5% on Cl", "0.75: down, empty, 50% on Se, 39% on Sn, 11% on Cl"], "r²SCAN+rVV10 with spin–orbit coupling": ["0.18: filled", "0.44: empty"]}, "nearest_atoms": ["Cl 0.00 0.00 3.70", "Sn 0.00 -0.25 1.27", "Se 2.04 -2.07 1.19", "Se -2.05 -2.07 1.20", "Se 2.03 2.26 1.05", "Se -2.04 2.26 1.05"]}, {"charge": -1, "method": "HSE06", "net_spin_μB": 0, "structure": "One Cl lies 2.80 Å beyond the sheet's outer plane of atoms, leaning from its nearest atom, with 1 Sn at 2.49 Å. Of the host's atoms, these have drawn apart: Se–Sn from 2.69 to 3.42 Å.", "Bader_charges_e": ["Cl -0.70"], "one_electron_levels_in_the_gap_eV": {"HSE06": [], "r²SCAN+rVV10 with spin–orbit coupling": []}, "charge_correction_eV": 0.57, "nearest_atoms": ["Cl 0.00 0.00 4.28", "Sn 0.00 0.71 1.90", "Se 2.12 -1.08 1.32", "Se -2.12 -1.08 1.32", "Sn 0.00 -3.62 1.48"]}], "run_times": ["r²SCAN+rVV10 single point in our DFT code (48 atoms): 23 s on 4 vCPUs (AMD EPYC).", "r²SCAN+rVV10 rough relaxations of the search, up to eight in turn, in our DFT code, 16 runs (49 atoms): 107 to 5,814 s each on 4 vCPUs (AMD EPYC, Intel Xeon).", "relaxations with a learned potential, and not DFT (49 atoms): 9 s on one shared H100.", "relaxations with the learned potential PET-MAD, and not DFT (49 atoms): 255 s on 16 vCPUs (AMD EPYC).", "r²SCAN+rVV10 single point in our DFT code, 5 runs (100 to 101 atoms): 43 to 255 s each on 16 vCPUs (AMD EPYC, AMD EPYC 9755, Intel Xeon).", "r²SCAN+rVV10 relaxation in our DFT code, 11 runs (101 atoms): 77 to 550 s each on 16 vCPUs (AMD EPYC, AMD EPYC 9755, Intel Xeon).", "HSE06 single point in our DFT code (100 atoms): 12 s on one H200.", "HSE06 relaxation in our DFT code, 11 runs (101 atoms): 15 to 52 s each on one H100.", "HSE06 search for a lower electronic state in our DFT code, 3 runs (101 atoms): 34 to 40 s each on one H100.", "r²SCAN+rVV10 search for a lower electronic state in our DFT code, 4 runs (101 atoms): 180 to 861 s each on 16 vCPUs (AMD EPYC, Intel Xeon).", "screened hybrid single point in our DFT code (100 atoms): 36 s on one H200.", "screened hybrid single point with a search for a lower electronic state in our DFT code, 3 runs (101 atoms): 51 to 115 s each on one H100.", "rev-vdW-DF2 single point in our DFT code (100 atoms): 33 s on 16 vCPUs (AMD EPYC).", "rev-vdW-DF2 relaxation with a search for a lower electronic state in our DFT code, 3 runs (101 atoms): 109 to 511 s each on 16 vCPUs (AMD EPYC, Intel Xeon).", "r²SCAN+rVV10 spin–orbit single point in our DFT code (100 atoms): 15 s on one H200.", "r²SCAN+rVV10 spin–orbit single point with a search for a lower electronic state in our DFT code, 3 runs (101 atoms): 16 to 35 s each on one H100."]}